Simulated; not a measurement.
{"formula": "LaTaO4", "space_group": "P2_1/c", "property": "a calculation that gave no result", "of": {"calculation": "the vibrations' shifts with pressure"}, "method": {"name": "the vibrations' shifts with pressure, for the crystal as relaxed in r²SCAN", "program": "dft"}, "notes": ["The remaining notes are on the crystal's structure and ground state.", "In a wide-gap oxide of Ti, V, Nb, Ta, Mo or W, the gap in r²SCAN is typically 0 to 15% below the measured edge of absorption, by our tests."], "caution": "Some of these results are doubtful; see the notes after them.", "structure": {"cell": {"a": 7.67, "b": 5.576, "c": 7.822, "beta": 101.4}, "sites": [["La", "4e", 0.1552, 0.2275, 0.4027], ["Ta", "4e", 0.3329, 0.7344, 0.197], ["O", "4e", 0.1183, 0.5171, 0.1686], ["O", "4e", 0.1649, -0.01, 0.1368], ["O", "4e", 0.332, 0.6662, 0.9479], ["O", "4e", 0.4474, 0.083, 0.7894]], "relaxed_in": "r²SCAN", "starting_structure": "a measured one from the Crystallography Open Database"}, "ground_state": {"method": "r²SCAN", "program": "dft", "energy_above_hull_meV_per_atom": 0, "magnetic_order": "none"}, "notes_on_the_results": {"notes": ["No shifts with pressure are given, since the cell's shape doesn't follow smoothly."]}, "run_times": {"this_calculation": ["r²SCAN relaxation in a fixed cell, 9 runs (24 atoms, 120 k-points): from 28 s (4 steps) to 57 s (6 steps) on 16 vCPUs (AMD EPYC), summing to 5.9 min."]}}